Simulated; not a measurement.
{"material": "monolayer GaSe on TiS₂", "family": "contacts to monolayer semiconductors", "design": {"channel": "GaSe", "contact": "TiS2", "face": null}, "system": "monolayer GaSe on TiS₂", "channel": "GaSe", "contact": "TiS₂", "contact_structure": "1T", "contact_face": "(0001)", "method": "One unstrained sheet on a slab of the contact, relaxed in r²SCAN+rVV10 by our DFT code, with 0.1 eV of Gaussian smearing, from a structure that the learned potential PET-MAD had chosen and relaxed. The free sheet's HSE06 band edges, with spin–orbit shifts from r²SCAN in VASP, are placed by the electrostatic potential at the sheet's innermost atoms. The values are the cells' weighted mean.", "check_against_measurements": {"summary": "Against published spectra of 18 monolayers on clean conductors (such as those of Bruix et al.), hole barriers were 0.20 eV off (root mean square, and 0.64 at worst), and the change from one channel to another 0.13 eV off, while three monolayer transistors' electron barriers (Xing et al. and Liu et al.) were 0.16 to 0.63 eV under the calculated ones. The change from one contact to another is much less sure: in those spectra it was 0.23 eV off, no better than predicting no change (0.20), and in devices, mostly of thicker flakes that were calculated as one sheet, it was 0.34 eV off against 0.42, a gain that rests on one laboratory's series, with only 5 of 14 large calculated changes measured at half their size or more. One more measured contact gave no result, as its relaxation didn't settle. A later comparison, with one spectrum each of MoSSe, WSSe, PtTe₂, phosphorene, arsenene and PbI₂ (such as that of Sakano et al.), was worse: their hole barriers were 0.38 eV off (0.73 for phosphorene), and a change of channel 0.41 eV, against 0.73 for predicting none. Beyond those, only the dichalcogenides of Mo and W, PtSe₂, InSe and GaSe were compared. The other properties, the metallic compounds and most of the other contacts weren't.", "properties": {"electron barrier": {"bar": "missed, with an error of 0.23 eV in a change of contact in spectra, against 0.20 for predicting no change, though it met the bar in devices and, over all the spectra, for a change of channel", "least_change_taken_as_resolved": "0.45 eV"}, "hole barrier": {"bar": "missed, with an error of 0.23 eV in a change of contact in spectra, against 0.20 for predicting no change, though it met the bar in devices and, over all the spectra, for a change of channel", "least_change_taken_as_resolved": "0.45 eV"}}, "failed": {"a barrier's change between two contacts, against spectra": "an error in a change of 0.23 eV, against a bar of 0.40 and 0.20 for predicting no change, though it beat that against devices"}}, "limits": "This is an ideal, clean and static contact to an undoped sheet, unlike a metal that is evaporated straight onto one. The free sheet's edges are moved rigidly, which leaves out the contact's screening of the gap and the mixing of their states. Barriers read from transistors can be far lower. Only pure Fe, Co and Ni have spin, and no charge density wave is looked for, though a contact's free top layer can relax into one. The sheet can shift one thin slab's work function by up to about 0.3 eV.", "definitions": "The electron barrier is the sheet's conduction edge less the Fermi level, and the hole barrier the Fermi level less its valence edge. The spacing is between the two facing planes of atoms. The work of separation parts the two without letting either relax.", "free_sheet": {"structure": "GaSe type", "lattice_A": [3.75, 3.75], "ionisation_energy_eV": 6.312, "electron_affinity_eV": 3.324}, "values": {"electron_barrier_eV": 2.387, "hole_barrier_eV": 0.601, "work_function_of_slab_underside_eV": 5.983, "vacuum_level_change_on_adding_sheet_eV": -0.272, "rigid_work_of_separation_J_per_m2": 0.239, "spacing_between_outer_planes_A": 3.403}, "cells": [{"contact_thickness": "2 layers", "contact_strains": [-0.0302, -0.0302], "area_A2": 85.26, "weight": 0.232, "values": {"electron_barrier_eV": 2.338, "hole_barrier_eV": 0.65, "work_function_of_slab_underside_eV": 5.901, "vacuum_level_change_on_adding_sheet_eV": -0.24, "rigid_work_of_separation_J_per_m2": 0.246, "spacing_between_outer_planes_A": 3.468}, "largest_force_eV_per_A": 0.025, "structure_from_learned_potential": {"cell_A": [[-1.875, 9.743, 0.0], [-7.5, -6.496, 0.0], [0.0, 0.0, 31.215]], "symbols": ["Ga", "Ga", "Se", "Se", "Ga", "Ga", "Se", "Se", "Ga", "Ga", "Se", "Se", "Ga", "Ga", "Se", "Se", "Ga", "Ga", "Se", "Se", "Ga", "Ga", "Se", "Se", "Ga", "Ga", "Se", "Se", "S", "S", "S", "S", "S", "S", "S", "S", "S", "Ti", "Ti", "Ti", "Ti", "Ti", "Ti", "Ti", "Ti", "Ti", "S", "S", "S", "S", "S", "S", "S", "S", "S", "S", "S", "S", "S", "S", "S", "S", "S", "S", "Ti", "Ti", "Ti", "Ti", "Ti", "Ti", "Ti", "Ti", "Ti", "S", "S", "S", "S", "S", "S", "S", "S", "S"], "positions_A": [[-5.82, -2.98, 23.033], [-5.816, -2.982, 20.59], [-5.82, -0.811, 24.202], [-5.823, -0.806, 19.46], [-7.699, 0.274, 23.037], [-7.705, 0.276, 20.593], [-7.691, 2.438, 24.213], [-7.703, 2.436, 19.429], [-3.942, 0.272, 23.036], [-3.939, 0.278, 20.592], [-3.946, 2.44, 24.204], [-3.946, 2.436, 19.426], [-5.822, 3.517, 23.026], [-5.822, 3.516, 20.578], [-5.819, 5.682, 24.204], [-5.811, 5.689, 19.436], [-0.195, 0.268, 23.042], [-0.194, 0.266, 20.599], [-0.196, 2.438, 24.207], [-0.187, 2.426, 19.444], [-2.071, 3.518, 23.028], [-2.071, 3.516, 20.581], [-2.07, 5.682, 24.207], [-2.072, 5.682, 19.434], [-3.944, 6.768, 23.035], [-3.943, 6.771, 20.59], [-3.946, 8.931, 24.215], [-3.942, 8.938, 19.435], [-1.244, 6.51, 16.062], [-3.755, 4.341, 16.077], [-0.632, 3.267, 16.055], [-6.25, 2.17, 16.071], [-3.129, 1.084, 16.072], [-0.008, 0.011, 16.078], [-5.628, -1.081, 16.037], [-4.383, 7.581, 16.069], [-6.893, 5.424, 16.061], [-1.881, 4.703, 14.612], [-4.377, 2.534, 14.621], [-1.255, 1.453, 14.615], [-6.876, 0.37, 14.598], [-3.753, -0.716, 14.603], [-2.504, 7.947, 14.618], [-6.256, -2.88, 14.591], [-5.007, 5.779, 14.617], [-7.505, 3.615, 14.619], [-7.511, -1.432, 13.15], [-2.507, 2.896, 13.166], [-6.883, -4.691, 13.158], [-4.998, 0.735, 13.157], [-1.875, -0.353, 13.162], [-8.132, 1.816, 13.162], [-4.374, -2.523, 13.153], [-3.133, 6.145, 13.165], [-5.63, 3.974, 13.169], [-1.25, 6.496, 9.906], [-3.75, 4.33, 9.906], [-0.625, 3.248, 9.906], [-6.25, 2.165, 9.906], [-3.125, 1.083, 9.906], [0.0, 0.0, 9.906], [-5.625, -1.083, 9.906], [-4.375, 7.578, 9.906], [-6.875, 5.413, 9.906], [-1.875, 4.691, 8.456], [-4.375, 2.526, 8.456], [-1.25, 1.444, 8.456], [-6.875, 0.361, 8.456], [-3.75, -0.722, 8.456], [-2.5, 7.939, 8.456], [-6.25, -2.887, 8.456], [-5.0, 5.774, 8.456], [-7.5, 3.609, 8.456], [-7.5, -1.444, 7.0], [-2.5, 2.887, 7.0], [-6.875, -4.691, 7.0], [-5.0, 0.722, 7.0], [-1.875, -0.361, 7.0], [-8.126, 1.804, 7.0], [-4.375, -2.526, 7.0], [-3.125, 6.135, 7.0], [-5.625, 3.97, 7.0]]}, "structure_after_dft": {"cell_A": [[-1.875, 9.743, 0.0], [-7.5, -6.496, 0.0], [0.0, 0.0, 31.215]], "symbols": ["Ga", "Ga", "Se", "Se", "Ga", "Ga", "Se", "Se", "Ga", "Ga", "Se", "Se", "Ga", "Ga", "Se", "Se", "Ga", "Ga", "Se", "Se", "Ga", "Ga", "Se", "Se", "Ga", "Ga", "Se", "Se", "S", "S", "S", "S", "S", "S", "S", "S", "S", "Ti", "Ti", "Ti", "Ti", "Ti", "Ti", "Ti", "Ti", "Ti", "S", "S", "S", "S", "S", "S", "S", "S", "S", "S", "S", "S", "S", "S", "S", "S", "S", "S", "Ti", "Ti", "Ti", "Ti", "Ti", "Ti", "Ti", "Ti", "Ti", "S", "S", "S", "S", "S", "S", "S", "S", "S"], "positions_A": [[-5.82, -2.98, 23.026], [-5.815, -2.983, 20.593], [-5.82, -0.812, 24.18], [-5.822, -0.81, 19.448], [-7.7, 0.272, 23.027], [-7.702, 0.274, 20.595], [-7.694, 2.437, 24.188], [-7.699, 2.434, 19.426], [-3.941, 0.272, 23.023], [-3.936, 0.277, 20.589], [-3.946, 2.437, 24.183], [-3.945, 2.436, 19.418], [-5.821, 3.517, 23.018], [-5.818, 3.518, 20.582], [-5.818, 5.681, 24.183], [-5.812, 5.688, 19.426], [-0.196, 0.268, 23.028], [-0.194, 0.266, 20.595], [-0.197, 2.436, 24.185], [-0.188, 2.428, 19.432], [-2.071, 3.517, 23.02], [-2.069, 3.515, 20.584], [-2.073, 5.681, 24.185], [-2.071, 5.681, 19.428], [-3.945, 6.769, 23.023], [-3.942, 6.773, 20.588], [-3.946, 8.931, 24.191], [-3.941, 8.936, 19.42], [-1.247, 6.506, 15.96], [-3.754, 4.34, 15.968], [-0.63, 3.262, 15.953], [-6.251, 2.17, 15.963], [-3.129, 1.086, 15.966], [-0.005, 0.01, 15.973], [-5.628, -1.079, 15.941], [-4.382, 7.581, 15.965], [-6.887, 5.422, 15.956], [-1.88, 4.701, 14.507], [-4.378, 2.534, 14.513], [-1.254, 1.452, 14.515], [-6.878, 0.369, 14.503], [-3.753, -0.715, 14.506], [-2.505, 7.948, 14.52], [-6.255, -2.88, 14.498], [-5.006, 5.78, 14.511], [-7.505, 3.615, 14.512], [-7.508, -1.434, 13.051], [-2.505, 2.894, 13.062], [-6.882, -4.69, 13.057], [-5.0, 0.732, 13.056], [-1.875, -0.354, 13.062], [-8.133, 1.814, 13.061], [-4.376, -2.522, 13.054], [-3.131, 6.145, 13.062], [-5.629, 3.975, 13.063], [-1.25, 6.496, 10.016], [-3.75, 4.33, 10.016], [-0.625, 3.248, 10.016], [-6.25, 2.165, 10.016], [-3.125, 1.083, 10.016], [0.0, 0.0, 10.016], [-5.625, -1.083, 10.016], [-4.375, 7.578, 10.016], [-6.875, 5.413, 10.016], [-1.875, 4.691, 8.567], [-4.375, 2.526, 8.567], [-1.25, 1.444, 8.567], [-6.875, 0.361, 8.567], [-3.75, -0.722, 8.567], [-2.5, 7.939, 8.567], [-6.25, -2.887, 8.567], [-5.0, 5.774, 8.567], [-7.5, 3.609, 8.567], [-7.5, -1.444, 7.114], [-2.5, 2.887, 7.114], [-6.875, -4.691, 7.114], [-5.0, 0.722, 7.114], [-1.875, -0.361, 7.114], [-8.126, 1.804, 7.114], [-4.375, -2.526, 7.114], [-3.125, 6.135, 7.114], [-5.625, 3.97, 7.114]]}}, {"contact_thickness": "2 layers", "contact_strains": [0.0091, 0.0091], "area_A2": 194.88, "weight": 0.768, "values": {"electron_barrier_eV": 2.402, "hole_barrier_eV": 0.586, "work_function_of_slab_underside_eV": 6.008, "vacuum_level_change_on_adding_sheet_eV": -0.281, "rigid_work_of_separation_J_per_m2": 0.238, "spacing_between_outer_planes_A": 3.383}, "largest_force_eV_per_A": 0.039, "structure_from_learned_potential": {"cell_A": [[15.001, 0.0, 0.0], [-7.5, 12.991, 0.0], [0.0, 0.0, 30.737]], "symbols": ["Ga", "Ga", "Se", "Se", "Ga", "Ga", "Se", "Se", "Ga", "Ga", "Se", "Se", "Ga", "Ga", "Se", "Se", "Ga", "Ga", "Se", "Se", "Ga", "Ga", "Se", "Se", "Ga", "Ga", "Se", "Se", "Ga", "Ga", "Se", "Se", "Ga", "Ga", "Se", "Se", "Ga", "Ga", "Se", "Se", "Ga", "Ga", "Se", "Se", "Ga", "Ga", "Se", "Se", "Ga", "Ga", "Se", "Se", "Ga", "Ga", "Se", "Se", "Ga", "Ga", "Se", "Se", "Ga", "Ga", "Se", "Se", "S", "S", "S", "S", "S", "S", "S", "S", "S", "S", "S", "S", "S", "S", "S", "S", "S", "S", "S", "Ti", "Ti", "Ti", "Ti", "Ti", "Ti", "Ti", "Ti", "Ti", "Ti", "Ti", "Ti", "Ti", "Ti", "Ti", "Ti", "Ti", "Ti", "Ti", "S", "S", "S", "S", "S", "S", "S", "S", "S", "S", "S", "S", "S", "S", "S", "S", "S", "S", "S", "S", "S", "S", "S", "S", "S", "S", "S", "S", "S", "S", "S", "S", "S", "S", "S", "S", "S", "S", "Ti", "Ti", "Ti", "Ti", "Ti", "Ti", "Ti", "Ti", "Ti", "Ti", "Ti", "Ti", "Ti", "Ti", "Ti", "Ti", "Ti", "Ti", "Ti", "S", "S", "S", "S", "S", "S", "S", "S", "S", "S", "S", "S", "S", "S", "S", "S", "S", "S", "S"], "positions_A": [[3.638, 9.491, 22.54], [3.638, 9.496, 20.096], [3.642, 11.655, 23.717], [3.623, 11.658, 18.935], [1.758, 12.729, 22.553], [1.758, 12.73, 20.109], [1.758, 14.902, 23.715], [1.764, 14.89, 18.953], [-0.117, 15.984, 22.54], [-0.117, 15.986, 20.092], [-0.12, 18.147, 23.722], [-0.114, 18.147, 18.938], [-1.992, 19.227, 22.54], [-1.991, 19.228, 20.092], [-1.991, 21.394, 23.714], [-1.984, 21.405, 18.954], [7.39, 9.487, 22.552], [7.392, 9.489, 20.108], [7.38, 11.656, 23.717], [7.389, 11.64, 18.934], [5.51, 12.733, 22.527], [5.511, 12.734, 20.074], [5.51, 14.893, 23.716], [5.522, 14.909, 18.936], [3.637, 15.976, 22.54], [3.639, 15.974, 20.096], [3.635, 18.147, 23.705], [3.629, 18.159, 18.98], [1.75, 19.237, 22.552], [1.746, 19.241, 20.108], [1.759, 21.397, 23.737], [1.758, 21.397, 18.942], [11.135, 9.475, 22.551], [11.136, 9.471, 20.105], [11.136, 11.652, 23.705], [11.148, 11.652, 18.982], [9.253, 12.735, 22.54], [9.25, 12.736, 20.097], [9.262, 14.9, 23.716], [9.251, 14.903, 18.954], [7.383, 15.986, 22.552], [7.382, 15.988, 20.108], [7.384, 18.146, 23.736], [7.386, 18.146, 18.942], [5.519, 19.234, 22.55], [5.523, 19.239, 20.103], [5.511, 21.395, 23.733], [5.511, 21.396, 18.938], [14.876, 9.491, 22.55], [14.872, 9.494, 20.103], [14.888, 11.651, 23.736], [14.889, 11.655, 18.943], [13.022, 12.738, 22.552], [13.027, 12.742, 20.108], [13.013, 14.904, 23.722], [13.009, 14.902, 18.94], [11.137, 15.981, 22.542], [11.138, 15.983, 20.095], [11.139, 18.145, 23.722], [11.137, 18.148, 18.941], [9.258, 19.218, 22.552], [9.257, 19.214, 20.108], [9.261, 21.396, 23.706], [9.254, 21.386, 18.979], [-4.347, 11.624, 15.605], [-3.942, 8.202, 15.638], [-1.182, 10.252, 15.638], [1.584, 12.308, 15.64], [-0.785, 6.838, 15.638], [1.984, 8.893, 15.606], [4.749, 10.931, 15.636], [-0.389, 3.414, 15.64], [2.363, 5.476, 15.628], [5.128, 7.509, 15.621], [7.897, 9.57, 15.64], [0.006, 0.009, 15.636], [2.779, 2.048, 15.623], [5.53, 4.101, 15.647], [8.305, 6.156, 15.629], [5.924, 0.67, 15.63], [8.685, 2.745, 15.622], [11.455, 4.777, 15.606], [11.836, 1.362, 15.635], [-3.151, 10.018, 14.225], [-2.742, 6.601, 14.226], [0.01, 8.664, 14.223], [2.782, 10.71, 14.226], [0.406, 5.238, 14.225], [3.169, 7.287, 14.206], [5.939, 9.333, 14.229], [0.804, 1.826, 14.227], [3.565, 3.873, 14.234], [6.333, 5.92, 14.234], [9.095, 7.973, 14.225], [-6.311, 11.394, 14.226], [3.96, 0.451, 14.208], [6.721, 2.498, 14.236], [9.485, 4.555, 14.206], [-0.382, 12.072, 14.226], [9.874, 1.132, 14.227], [12.645, 3.179, 14.227], [5.54, 12.758, 14.233], [-2.362, 11.844, 12.829], [-1.971, 8.43, 12.831], [0.792, 10.485, 12.832], [3.558, 12.534, 12.835], [1.182, 7.062, 12.828], [3.956, 9.118, 12.828], [6.712, 11.166, 12.835], [1.584, 3.646, 12.835], [4.35, 5.689, 12.832], [7.11, 7.745, 12.835], [-5.131, 9.796, 12.832], [1.972, 0.228, 12.829], [4.744, 2.282, 12.833], [7.497, 4.327, 12.832], [10.27, 6.385, 12.828], [7.896, 0.909, 12.836], [10.663, 2.954, 12.829], [-1.573, 5.01, 12.832], [13.82, 1.59, 12.835], [-4.342, 11.624, 9.796], [-3.948, 8.205, 9.796], [-1.184, 10.256, 9.796], [1.579, 12.308, 9.796], [-0.79, 6.838, 9.796], [1.974, 8.889, 9.796], [4.737, 10.94, 9.796], [-0.395, 3.419, 9.796], [2.369, 5.47, 9.796], [5.132, 7.521, 9.796], [7.895, 9.572, 9.796], [0.0, 0.0, 9.796], [2.763, 2.051, 9.796], [5.527, 4.102, 9.796], [8.29, 6.154, 9.796], [5.921, 0.684, 9.796], [8.685, 2.735, 9.796], [11.448, 4.786, 9.796], [11.843, 1.368, 9.796], [-3.158, 10.028, 8.399], [-2.763, 6.61, 8.399], [0.0, 8.661, 8.399], [2.763, 10.712, 8.399], [0.395, 5.242, 8.399], [3.158, 7.293, 8.399], [5.921, 9.345, 8.399], [0.79, 1.823, 8.399], [3.553, 3.875, 8.399], [6.316, 5.926, 8.399], [9.08, 7.977, 8.399], [-6.316, 11.396, 8.399], [3.948, 0.456, 8.399], [6.711, 2.507, 8.399], [9.474, 4.558, 8.399], [-0.395, 12.08, 8.399], [9.869, 1.14, 8.399], [12.632, 3.191, 8.399], [5.527, 12.763, 8.399], [-2.369, 11.852, 7.0], [-1.974, 8.433, 7.0], [0.79, 10.484, 7.0], [3.553, 12.535, 7.0], [1.184, 7.065, 7.0], [3.948, 9.117, 7.0], [6.711, 11.168, 7.0], [1.579, 3.647, 7.0], [4.342, 5.698, 7.0], [7.106, 7.749, 7.0], [-5.132, 9.8, 7.0], [1.974, 0.228, 7.0], [4.737, 2.279, 7.0], [7.5, 4.33, 7.0], [10.264, 6.382, 7.0], [7.895, 0.912, 7.0], [10.659, 2.963, 7.0], [-1.579, 5.014, 7.0], [13.817, 1.595, 7.0]]}, "structure_after_dft": {"cell_A": [[15.001, 0.0, 0.0], [-7.5, 12.991, 0.0], [0.0, 0.0, 30.737]], "symbols": ["Ga", "Ga", "Se", "Se", "Ga", "Ga", "Se", "Se", "Ga", "Ga", "Se", "Se", "Ga", "Ga", "Se", "Se", "Ga", "Ga", "Se", "Se", "Ga", "Ga", "Se", "Se", "Ga", "Ga", "Se", "Se", "Ga", "Ga", "Se", "Se", "Ga", "Ga", "Se", "Se", "Ga", "Ga", "Se", "Se", "Ga", "Ga", "Se", "Se", "Ga", "Ga", "Se", "Se", "Ga", "Ga", "Se", "Se", "Ga", "Ga", "Se", "Se", "Ga", "Ga", "Se", "Se", "Ga", "Ga", "Se", "Se", "S", "S", "S", "S", "S", "S", "S", "S", "S", "S", "S", "S", "S", "S", "S", "S", "S", "S", "S", "Ti", "Ti", "Ti", "Ti", "Ti", "Ti", "Ti", "Ti", "Ti", "Ti", "Ti", "Ti", "Ti", "Ti", "Ti", "Ti", "Ti", "Ti", "Ti", "S", "S", "S", "S", "S", "S", "S", "S", "S", "S", "S", "S", "S", "S", "S", "S", "S", "S", "S", "S", "S", "S", "S", "S", "S", "S", "S", "S", "S", "S", "S", "S", "S", "S", "S", "S", "S", "S", "Ti", "Ti", "Ti", "Ti", "Ti", "Ti", "Ti", "Ti", "Ti", "Ti", "Ti", "Ti", "Ti", "Ti", "Ti", "Ti", "Ti", "Ti", "Ti", "S", "S", "S", "S", "S", "S", "S", "S", "S", "S", "S", "S", "S", "S", "S", "S", "S", "S", "S"], "positions_A": [[3.636, 9.491, 22.548], [3.639, 9.496, 20.116], [3.638, 11.654, 23.709], [3.627, 11.658, 18.947], [1.756, 12.73, 22.552], [1.757, 12.729, 20.121], [1.759, 14.898, 23.708], [1.764, 14.892, 18.962], [-0.117, 15.981, 22.548], [-0.114, 15.982, 20.114], [-0.118, 18.144, 23.712], [-0.116, 18.144, 18.95], [-1.99, 19.228, 22.548], [-1.988, 19.231, 20.115], [-1.991, 21.394, 23.707], [-1.984, 21.403, 18.964], [7.389, 9.486, 22.552], [7.395, 9.488, 20.12], [7.38, 11.652, 23.709], [7.386, 11.643, 18.946], [5.509, 12.733, 22.537], [5.511, 12.735, 20.1], [5.511, 14.894, 23.708], [5.52, 14.906, 18.948], [3.637, 15.976, 22.547], [3.641, 15.975, 20.116], [3.635, 18.148, 23.696], [3.631, 18.154, 18.983], [1.751, 19.234, 22.551], [1.747, 19.239, 20.12], [1.76, 21.395, 23.717], [1.758, 21.395, 18.945], [11.135, 9.477, 22.546], [11.138, 9.472, 20.113], [11.135, 11.65, 23.695], [11.144, 11.653, 18.983], [9.254, 12.734, 22.547], [9.252, 12.735, 20.116], [9.26, 14.899, 23.707], [9.253, 14.901, 18.961], [7.383, 15.985, 22.552], [7.384, 15.99, 20.12], [7.383, 18.147, 23.717], [7.389, 18.147, 18.945], [5.516, 19.234, 22.546], [5.524, 19.24, 20.112], [5.509, 21.394, 23.714], [5.511, 21.396, 18.936], [14.877, 9.49, 22.546], [14.874, 9.494, 20.113], [14.885, 11.649, 23.717], [14.888, 11.656, 18.945], [13.018, 12.738, 22.55], [13.025, 12.743, 20.119], [13.009, 14.901, 23.711], [13.009, 14.905, 18.951], [11.134, 15.982, 22.547], [11.136, 15.984, 20.113], [11.137, 18.146, 23.712], [11.142, 18.149, 18.951], [9.259, 19.221, 22.55], [9.262, 19.216, 20.119], [9.258, 21.394, 23.696], [9.258, 21.389, 18.982], [-4.342, 11.62, 15.556], [-3.942, 8.2, 15.58], [-1.182, 10.25, 15.581], [1.585, 12.306, 15.581], [-0.786, 6.835, 15.581], [1.981, 8.887, 15.557], [4.748, 10.931, 15.579], [-0.389, 3.411, 15.58], [2.367, 5.469, 15.571], [5.132, 7.508, 15.566], [7.896, 9.568, 15.58], [0.005, 0.003, 15.58], [2.777, 2.047, 15.566], [5.53, 4.098, 15.582], [8.3, 6.152, 15.572], [5.926, 0.672, 15.571], [8.684, 2.739, 15.566], [11.454, 4.778, 15.556], [11.84, 1.36, 15.578], [-3.15, 10.022, 14.183], [-2.76, 6.61, 14.184], [0.0, 8.655, 14.185], [2.765, 10.711, 14.184], [0.398, 5.239, 14.172], [3.165, 7.287, 14.174], [5.925, 9.345, 14.177], [0.791, 1.818, 14.177], [3.558, 3.872, 14.183], [6.321, 5.921, 14.183], [9.084, 7.973, 14.172], [-6.314, 11.388, 14.184], [3.952, 0.456, 14.173], [6.712, 2.504, 14.183], [9.474, 4.552, 14.174], [-0.39, 12.076, 14.172], [9.876, 1.134, 14.177], [12.64, 3.188, 14.182], [5.531, 12.76, 14.193], [-2.361, 11.843, 12.785], [-1.969, 8.429, 12.785], [0.794, 10.482, 12.789], [3.56, 12.532, 12.789], [1.183, 7.061, 12.785], [3.955, 9.116, 12.787], [6.714, 11.166, 12.789], [1.583, 3.644, 12.789], [4.349, 5.69, 12.784], [7.111, 7.745, 12.789], [-5.13, 9.795, 12.788], [1.974, 0.225, 12.786], [4.744, 2.279, 12.783], [7.501, 4.327, 12.784], [10.27, 6.382, 12.786], [7.899, 0.907, 12.789], [10.664, 2.955, 12.786], [-1.573, 5.01, 12.788], [13.82, 1.589, 12.789], [-4.342, 11.624, 9.83], [-3.948, 8.205, 9.83], [-1.184, 10.256, 9.83], [1.579, 12.308, 9.83], [-0.79, 6.838, 9.83], [1.974, 8.889, 9.83], [4.737, 10.94, 9.83], [-0.395, 3.419, 9.83], [2.369, 5.47, 9.83], [5.132, 7.521, 9.83], [7.895, 9.572, 9.83], [0.0, 0.0, 9.83], [2.763, 2.051, 9.83], [5.527, 4.102, 9.83], [8.29, 6.154, 9.83], [5.921, 0.684, 9.83], [8.685, 2.735, 9.83], [11.448, 4.786, 9.83], [11.843, 1.368, 9.83], [-3.158, 10.028, 8.439], [-2.763, 6.61, 8.439], [0.0, 8.661, 8.439], [2.763, 10.712, 8.439], [0.395, 5.242, 8.439], [3.158, 7.293, 8.439], [5.921, 9.345, 8.439], [0.79, 1.823, 8.439], [3.553, 3.875, 8.439], [6.316, 5.926, 8.439], [9.08, 7.977, 8.439], [-6.316, 11.396, 8.439], [3.948, 0.456, 8.439], [6.711, 2.507, 8.439], [9.474, 4.558, 8.439], [-0.395, 12.08, 8.439], [9.869, 1.14, 8.439], [12.632, 3.191, 8.439], [5.527, 12.763, 8.439], [-2.369, 11.852, 7.044], [-1.974, 8.433, 7.044], [0.79, 10.484, 7.044], [3.553, 12.535, 7.044], [1.184, 7.065, 7.044], [3.948, 9.117, 7.044], [6.711, 11.168, 7.044], [1.579, 3.647, 7.044], [4.342, 5.698, 7.044], [7.106, 7.749, 7.044], [-5.132, 9.8, 7.044], [1.974, 0.228, 7.044], [4.737, 2.279, 7.044], [7.5, 4.33, 7.044], [10.264, 6.382, 7.044], [7.895, 0.912, 7.044], [10.659, 2.963, 7.044], [-1.579, 5.014, 7.044], [13.817, 1.595, 7.044]]}}], "run_times": ["starting structure from the learned potential PET-MAD, 2 runs (82 to 178 atoms): 38 to 52 s each on 16 vCPUs (AMD EPYC).", "r²SCAN+rVV10 relaxation in our DFT code (82 atoms): 302 s on 16 vCPUs (Intel Xeon).", "r²SCAN+rVV10 single point in our DFT code, 2 runs (82 to 178 atoms): 96 to 353 s each on 60 vCPUs (AMD EPYC, Intel Xeon).", "r²SCAN+rVV10 single points on the whole and its two parts in our DFT code (82 atoms): 118 s on 16 vCPUs (Intel Xeon).", "r²SCAN+rVV10 relaxation in our DFT code (178 atoms): 614 s on 60 vCPUs (AMD EPYC).", "r²SCAN+rVV10 single points on the whole and its two parts in our DFT code (178 atoms): 255 s on 60 vCPUs (AMD EPYC)."]}